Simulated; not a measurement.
{"film": "amorphous In–Ga–Zn oxide (In:Ga:Zn = 4:2:3)", "defect": "one added H", "method": "Plane-wave PAW DFT in VASP 6.6.1, with the potentials In_d, Ga_d_GW, Zn, O and H, at 450 eV, in a periodic amorphous cell of about 72 metal atoms, made self-consistent at the one k-point (¼, ¼, ¼). Each run begins with a rough one in PBEsol, which in a charged cell gives a BRMIX warning, as it starts from neutral atoms. Every run is a single point at a structure that r²SCAN relaxed in our DFT code, in a cell that a learned potential had quenched. A defect's structure is a minimum from a search about one site. It needn't be the lowest there, nor its charge the stable one. The cell has one defect for about 100 O, and a uniform background cancels any charge. Its O are matched to the perfect film's by the least movement, which also names any vacant site, and a distance from the defect is from the nearest of that site and its H. r²SCAN and LAK are meta-GGAs, and HSE06 is a screened hybrid. A shift is a core electron's binding energy, as XPS sees it, less its element's mean in the perfect cell. An initial-state shift has no hole, and is that of the depth of r²SCAN's 1s level, for the metals too. A shift with the hole comes from the cost in total energy of taking an electron from one atom's O 1s, In 3d, Ga 2p or Zn 2p shell and out of the cell, while the valence electrons relax, without spin, and the atoms and the other core electrons are held. That cost less the 1s level's depth is set against its mean over eight O, or two atoms of that metal, drawn at random from the perfect cell, and the difference is added to the initial-state shift. A defect's cell is aligned with the perfect one on the levels of the half of the atoms that lie furthest from the defect. The atoms described are any hydroxyl's O, the nearest metal to any H on metal and, where electrons are trapped, the nearby metal or pair of metals whose spheres gain most s electrons in r²SCAN. Beside an H, those must also match the metals that hold the electrons in our DFT code. If that leaves no O or no metal, the most changed one is added, which is that within 4 Å whose 1s level the defect moves most, up or down. In, Ga and Zn count as bonded to O within 2.65, 2.35 and 2.5 Å, and to H within 2.45, 2.2 and 2.25, and H to O within 1.3.", "film's_making": "The film is modelled by 6 cubic, periodic and stoichiometric cells of 168 atoms, with no surface and no hydrogen of their own. A learned potential cooled each from a melt, at 10 K/ps from 1,900 to 700 K, at no pressure. 2 more of this film's cells were dropped for beginning to crystallise. r²SCAN relaxed the cells to zero pressure, though a cube keeps a shear stress of about 1 GPa, and aged them: it put a vacancy (neutral, and +2) or a proton at each O, or a hydride beside each metal atom, relaxed, undid that and relaxed again, and kept any form that was over 0.04 eV lower with no O–O or metal–metal bond. A wider search can still find lower ones. A sputtered or ALD film isn't made so, and its structure may differ.", "known_errors": "An initial-state shift can have the wrong sign beside a defect: in our first 450 or so defects, r²SCAN's hole added 0.4 to 1.0 eV at a hydroxyl, and took 0.3 to 1.0 eV from a metal with trapped electrons, 0.2 ± 0.1 from a hydride's metal and 0.1 ± 0.2 from an O beside a vacancy. Beside a charged defect that was alone, with no free carriers, the shifts would be roughly 0.2 eV higher for each positive charge and lower for each negative one, which can be 100% of them, and that isn't added. The few drawn atoms leave the zero of the shifts with a hole unsure by about 0.04 eV, or 8% of a shift of 0.5 eV. In five defects' cells, a cutoff of 600 eV or four k-points moved r²SCAN's shifts by at most 0.01 eV, or 2% of their mean size. Between gases, such shifts were within about 5% of those of PySCF with all electrons, though each metal had only two or three gases. No larger cell was tried, and no second code has repeated a film.", "lab_check": "Against hydroxyls' measured O 1s shifts in eight crystalline hydroxides and oxyhydroxides, r²SCAN's were 14% (0.16 eV) off on average, mostly too small, which passes our bar of 25%. LAK's and HSE06's were 12% off. In amorphous InGaZnO₄, ZnGa₂O₄ and ZnAl₂O₄, seven separations of O 1s from a metal's line, less the same in that metal's own oxide, were 92% (0.23 eV) off in r²SCAN, which misses that bar, though the sources themselves scatter by 0.1 to 0.3 eV. The shifts of metal–metal bonds in GaSe and InSe had the right sign and were 33% too small, but are too few for a test. No shift at a vacancy or a hydride was checked.", "series": "XPS shifts: added H atoms in amorphous In–Ga–Zn oxide (In:Ga:Zn = 4:2:3)", "cell": {"name": "cell 4, site 166", "atoms_with_no_defect": "In32 Ga16 Zn24 O96", "side_Å": 12.96, "film's_density_g/cm³": 6.04}, "charge": "−1", "hydrogen_is": "H on metal", "atoms_within_4_Å_of_the_defect_or_described_below,_by_their_numbers_in_this_cell,_xyz_in_Å": "H 168: 0.00 0.00 0.00; In 9: -0.74 1.63 0.33; Ga 40: -0.35 -1.95 1.22; O 134: -1.98 -1.09 1.38; Ga 45: 2.48 -0.72 0.66; O 125: 2.37 1.11 0.63; Zn 55: 1.02 -0.64 -2.51; O 94: 1.33 -1.55 1.91; O 123: 2.33 -1.18 -1.10; O 78: 0.03 -2.84 -0.32; O 90: 0.27 2.54 -1.36; O 91: -0.96 1.48 2.39; Zn 62: 2.08 1.77 -1.18; O 166: -0.75 0.07 -2.94; O 79: -2.67 1.50 -0.45; In 16: -2.70 0.74 -2.32; O 74: 1.86 1.06 -3.06; Ga 47: -3.41 -1.76 0.34; Zn 68: -1.11 -3.19 -1.90; In 1: -2.55 0.22 2.95; O 101: 0.51 -2.55 -2.95", "about_this_form": ["This form came from a search for H on metal, which usually isn't the lowest at this charge: in r²SCAN a hydroxyl beside a metal–metal bond is often lower."], "atoms": [{"line": "O 1s of atom 101", "is": "the most changed O within 4 Å", "neighbours_(and_how_many_O_each_metal_has)": "Zn at 2.02 Å (4 O), Zn at 2.04 Å (5 O), In at 2.09 Å (5 O), In at 2.25 Å (6 O)", "from_the_defect_Å": 3.93, "in_the_perfect_film": "Zn at 1.92 Å (4 O), Zn at 2.12 Å (5 O), In at 2.17 Å (5 O), In at 2.27 Å (5 O)", "moved_from_there_Å": 0.35, "initial-state_shift_in_r²SCAN_eV": -0.21, "of_which_the_change_from_the_perfect_film_eV": -0.36, "shift_with_the_hole_eV": {"r²SCAN": -0.33, "LAK": -0.37, "HSE06": -0.33}}, {"line": "In 3d of atom 9", "is": "the nearest metal to an H on metal", "neighbours": "O at 2.07, 2.09, 2.16 and 2.39 Å; H at 1.82 Å; nearest metal Zn at 3.03 Å", "from_the_defect_Å": 1.82, "in_the_perfect_film": "O at 2.06, 2.08, 2.12, 2.18 and 2.52 Å; nearest metal Zn at 3.08 Å", "moved_from_there_Å": 0.14, "initial-state_shift_in_r²SCAN_eV": -0.05, "of_which_the_change_from_the_perfect_film_eV": -0.07, "shift_with_the_hole_eV": {"r²SCAN": -0.21, "LAK": -0.22, "HSE06": -0.23}}], "other_atoms_within_4_Å": {"columns": "the atom (and its neighbours), its distance from the defect in Å, its initial-state shift in r²SCAN, and the change in that from the perfect film, in eV", "rows": ["Ga 40 (4 O) 2.32 0.12 -0.23", "O 134 (InGa2) 2.65 0.58 0.30", "Ga 45 (4 O) 2.67 -0.09 0.06", "O 125 (Ga2Zn) 2.69 0.31 -0.10", "Zn 55 (4 O, was 5 O) 2.79 0.14 0.38", "O 94 (InGa2) 2.80 0.55 -0.07", "O 123 (InGaZn) 2.83 0.05 0.09", "O 78 (In2GaZn, was InGaZn) 2.85 -0.54 -0.27", "O 90 (In2Zn2) 2.89 -0.01 -0.11", "O 91 (In3) 2.97 -0.35 -0.18", "Zn 62 (4 O) 2.98 0.12 0.10", "O 166 (In2GaZn) 3.03 0.05 0.06", "O 79 (In3) 3.09 -0.35 0.02", "In 16 (5 O) 3.64 0.09 0.04", "O 74 (InZn3) 3.74 -0.12 0.16", "Ga 47 (5 O) 3.86 0.17 0.04", "Zn 68 (5 O, was 4 O) 3.87 -0.39 -0.75", "In 1 (5 O) 3.91 0.23 0.13"]}, "initial-state_shifts_in_r²SCAN_of_the_cell's_96_O": {"mean_change_from_the_perfect_film_of_the_11_within_4_Å_eV": -0.04, "greatest_eV": {"here": 0.92, "at_the_same_sites_in_the_perfect_film": 0.89}, "number_over_+0.8_eV": {"here": 2, "at_the_same_sites_in_the_perfect_film": 2}}, "rough_addition_to_the_shifts_beside_the_defect_if_it_were_alone,_with_no_background_or_free_carriers,_as_a_point_charge_in_the_film's_calculated_static_permittivity_eV": -0.2, "mean_seconds_for_one_hole_on_16_vCPUs,_with_the_last_two_starting_from_r²SCAN's_orbitals": {"the start in PBEsol": 240, "r²SCAN": 388, "LAK": 448, "HSE06": 2529}, "run_times": ["r²SCAN ground state, with core levels and field gradients, in VASP, 2 runs (168 to 169 atoms): 431 to 445 s each on 16 vCPUs (AMD EPYC, Intel Xeon).", "single points with a core hole in r²SCAN, then LAK, then HSE06, in VASP, 2 runs (169 atoms): 3,430 to 3,783 s each on 16 vCPUs (Intel Xeon).", "LAK ground state, with core levels and field gradients, in VASP (169 atoms): 501 s on 16 vCPUs (Intel Xeon).", "HSE06 ground state, with core levels and field gradients, in VASP (169 atoms): 2,128 s on 16 vCPUs (Intel Xeon)."]}